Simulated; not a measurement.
{"formula": "BaAs2P", "space_group": "C2/m", "property": "refractive index and optical absorption", "method": {"name": "r²SCAN+rVV10 by independent particles, moved to HSE06's gap, without excitons, local fields, phonons or spin–orbit coupling", "program": "dft", "known_error": "In our tests on 54 crystals with direct gaps over 1.2 eV, it missed the refractive index measured below the gap by 3% on average, while Abbe numbers were about a quarter too high, and absorption near the edge was often only half the measured."}, "caution": "The crystal's structure or ground state is in some doubt; see the notes after the results.", "values": {"refractive_index_at_long_wavelengths": 3.17, "electronic_permittivity": 10.1, "refractive_index_at_589_nm": 3.66, "refractive_index_at_589_nm_by_polarisation": {"nearly perpendicular to the bc plane": 3.39, "at 9° from c": 3.77, "along b": 3.82}, "birefringence_at_long_wavelengths": 0.258, "birefringence_at_589_nm": 0.431, "abbe_number": null, "onset_of_direct_absorption_at_1_per_μm_eV": 1.61, "onset_above_band_gap_eV": 0.7, "onset_of_direct_absorption_at_10_per_μm_eV": 1.97, "direct_absorption_at_589_nm_per_μm": 17, "efficiency_of_an_ideal_solar_cell_0.5_μm_thick_by_direct_absorption_percent": 14.3}, "structure": {"cell": {"a": 11.794, "b": 7.95, "c": 4.952, "beta": 113.24}, "sites": [["Ba", "4i", 0.173, 0, 0.3244], ["As", "8j", 0.0922, 0.2627, 0.7281], ["P", "4i", 0.4064, 0, 1.0011]], "relaxed_in": "r²SCAN+rVV10", "starting_structure": "a calculated one, made by putting other elements into a structure from the Materials Project or the Crystallography Open Database and relaxing it with the learned potential PET-OMat"}, "ground_state": {"method": "r²SCAN+rVV10", "program": "dft", "energy_above_hull_meV_per_atom": 11, "magnetic_order": "none"}, "notes_on_the_results": {"notes": ["Every transition is moved up by 0.36 eV, which makes the least direct gap 1.44 eV, as in HSE06. The band gap in HSE06 is 0.91 eV, and without phonons nothing is absorbed between the two.", "The transition across r²SCAN+rVV10's least direct gap, at Γ, is forbidden or nearly so: its Kane energy 2|p|²/m is under 0.01 eV. The first transition at that point whose mean Kane energy is 1 eV or more lies 0.99 eV higher.", "Some polarisation reaches 1 per μm at 1.58 eV, and at 1.81 eV all of them do, a spread of 0.22 eV. The first polarisation lies along b and the last perpendicular to the ab plane, 90° apart.", "Up to 8 eV, the mean ε₂, smoothed, has a peak of 13 at 4.1 eV.", "Light of 589 nm lies above the direct gap, so the index there is the real part of a complex one, which we haven't tested and which can change fast with the wavelength. The mean index doesn't rise from 656 nm to 486, where it is 3.95 and 3.83, so it has no Abbe number.", "Sunlight (AM1.5G) offers 52.1 mA/cm² above the band gap of 0.91 eV, of which a film 500 nm thick on a mirror, with no reflection at its front, absorbs 25.7 by direct transitions. With only the radiative loss of a perfect absorber with that gap, a film's efficiency would be 14.3%. With so indirect a gap a real film also absorbs with a phonon's help, as silicon does, and could be far more efficient.", "The onsets share the error of HSE06's gap. In our tests on 27 semiconductors to which it gave under 1 eV, HSE06 missed the measured gap by 0.2 eV on average.", "The remaining notes are on the crystal's structure and ground state.", "At its size, the gap in r²SCAN+rVV10 is typically 20 to 40% too narrow, by our tests, and can be under half the real one."]}, "run_times": {"this_property": ["HSE06 single point with band energies (8 atoms, 75 k-points, bands at 9 k-points): 26 s on 16 vCPUs (AMD EPYC).", "r²SCAN+rVV10 single point with independent-particle optics, 2 runs (8 atoms, 150 k-points): 31 s (1 k-point for the optics, 23 empty bands) and 6.1 min (49 empty bands) on 4 vCPUs (AMD EPYC).", "Together these used 34 vCPU-minutes."]}}